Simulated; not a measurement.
{"formula": "TiNbPt2", "space_group": "P4/mmm", "property": "relaxed structure and formation energy", "method": {"name": "r²SCAN", "program": "dft", "known_error": "On alloys and other crystals with few anions or none in our tests, it missed measured formation enthalpies by 0.05 eV per atom and volumes by 1.5% on average. Its competing phases and elements may have used any of our builds. Put on one zero, their energies agreed within 0.13 meV per atom in nine of ten, but about one magnetic run in fifty ended in another state."}, "notes": ["A learned potential took the relaxation's first steps, and DFT finished it. No distortion of lower symmetry was looked for, except any that an order of spins or orbitals brings, so the crystal may be unstable against one.", "The values with spin–orbit coupling rest on a further run, with no atom moved. All the others leave it out.", "The hull is built from a list of measured and predicted phases of these elements, in the same method. Most of those were relaxed by a learned potential and then loosely by DFT, which in a few left the potential's cell as it was.", "In our tests the cohesive energies of 22 transition metals missed by 0.4 eV per atom on average, and a compound carries its elements' errors in proportion.", "The states at the Fermi level are averaged over about 0.1 eV.", "The formation energy is relative to ω-Ti (lower in r²SCAN than its usual form), bcc Nb and fcc Pt.", "Our list of phases has no other structure of this formula, so none was compared."], "values": {"formation_energy_eV_per_atom": -0.807, "energy_above_hull_meV_per_atom": 50, "cohesive_energy_eV_per_atom": 6.43, "band_gap_eV": 0.0, "states_at_fermi_level_per_eV_per_atom": 0.79, "unenhanced_sommerfeld_coefficient_mJ_per_K2_per_mol_of_atoms": 1.86, "density_g_per_cm3": 14.04, "volume_Å3_per_atom": 15.7, "magnetic_order": "none", "formation_energy_with_spin_orbit_eV_per_atom": -0.802, "band_gap_with_spin_orbit_eV": 0.0, "states_at_fermi_level_with_spin_orbit_per_eV_per_atom": 0.78, "dimensions_of_bonding": 3, "is_polar": false, "nearest_neighbours_Å": {"Pt–Pt": 2.79, "Ti–Nb": 2.79}, "neighbours": {"Ti": "4 Nb at 2.79 Å and 8 Pt at 2.82 Å [cuboctahedron]", "Nb": "4 Ti at 2.79 Å and 8 Pt at 2.82 Å [cuboctahedron]", "Pt": "4 Pt at 2.79 Å, 4 Ti at 2.82 Å and 4 Nb at 2.82 Å [cuboctahedron]"}, "shortest_distances_of_other_pairs_Å": {"Ti–Ti": 3.95, "Nb–Nb": 3.95}, "lowest_mixture_of_other_formulas": [{"formula": "NbPt", "space_group": "P4/mmm", "share_of_atoms": 0.5, "formation_energy_eV_per_atom": -0.71, "structure_is_by_analogy": true}, {"formula": "TiPt", "space_group": "P2_1/m", "share_of_atoms": 0.5, "formation_energy_eV_per_atom": -1.005, "structure_is_by_analogy": true}], "energy_above_that_mixture_meV_per_atom": 50}, "structure": {"cell": {"a": 3.95, "c": 4.026}, "sites": [["Ti", "1a", 0, 0, 0], ["Nb", "1c", 0.5, 0.5, 0], ["Pt", "2e", 0, 0.5, 0.5]], "relaxed_in": "r²SCAN", "before_relaxation": {"source": "a calculated one from the Alexandria database", "space_group": "P4/mmm", "cell": {"a": 3.967, "c": 4.064}, "sites": [["Ti", "1a", 0, 0, 0], ["Nb", "1c", 0.5, 0.5, 0], ["Pt", "2e", 0, 0.5, 0.5]]}}, "notes_on_the_results": {"notes": ["No lower state came from starting with parallel or opposed spins. The first, coarse run had moments, which died in the relaxation."]}, "run_times": {"relaxation_and_ground_state": ["The learned potential PET-MAD, first guess at the structure, which DFT may not use (4 atoms): 16 s on 4 vCPUs (AMD EPYC).", "r²SCAN single point, 11 runs: from 6 s (4 atoms, 686 k-points, light settings) to 27 s (8 atoms, 384 k-points, spin-polarised, light settings) on 4 vCPUs (Intel Xeon), summing to 2.8 min.", "r²SCAN relaxation, 2 runs (4 atoms, 588 k-points, spin-polarised, 5 steps): 18 to 24 s each on 4 vCPUs (Intel Xeon).", "r²SCAN relaxation (4 atoms, 3,168 k-points, 4 steps): 15 s on 16 vCPUs (Intel Xeon).", "r²SCAN single point with band energies (4 atoms, 686 k-points, bands at 307 k-points): 34 s on 4 vCPUs (Intel Xeon).", "r²SCAN single point with density of states (4 atoms, 2,662 k-points): 17 s on 4 vCPUs (Intel Xeon).", "r²SCAN+SOC single point with density of states (4 atoms, 2,662 k-points): 26 s on 16 vCPUs (Intel Xeon).", "Together these used 29 vCPU-minutes."]}}